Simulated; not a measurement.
{"formula": "VO(PO4)", "space_group": "P4/n", "property": "point defect", "of": {"defect": "interstitial Li"}, "method": {"name": "HSE06 supercell at one k-point, with the atoms held where r²SCAN+rVV10 left them after a search in PBEsol, and corrected for its size", "program": "VASP 6.6.1, with our DFT code for the band gap and the permittivities, and pydefect 0.10.1 for the correction", "known_error": "This sort of defect wasn't checked systematically, but donors' levels deeper than 0.1 eV were 0.3 eV from measured ones on average, and anion vacancies' 0.5 eV."}, "notes": ["Charges from +1 to −1 were calculated, in a supercell of 84 atoms whose images lie 9.7 Å apart. There, at one mean-value k-point, away from Γ, VASP relaxed six defect structures with PBEsol, and then, with r²SCAN+rVV10, the best at each charge that the defect held. A relaxation stops, often at its first step in the second functional, once it is predicted to gain under 4 meV more in the first or 8 meV in the second, and that gain is counted. One that runs out of steps may have up to 50 meV left. The size correction (after Kumagai and Oba) uses a static permittivity of 3.8 to 18.3 by axis.", "Only its likeliest places were calculated, so a lower one may have been missed. Only the nearest neighbours are listed, so longer bonds may be left out.", "In such a compound of V, HSE06's gap may be too wide as well as too narrow, and the levels' depths err with it.", "The remaining notes are on the crystal's structure and ground state.", "The gap in r²SCAN+rVV10 is typically 20 to 30% too narrow, by our tests."], "caution": "Some of these results are doubtful; see the notes after them.", "structure": {"origin_choice": 2, "cell": {"a": 6.16, "c": 4.156}, "sites": [["V", "2c", 0.25, 0.25, 0.1235], ["P", "2a", 0.25, 0.75, 0], ["O", "2c", 0.25, 0.25, 0.7458], ["O", "8g", 0.0486, 0.7272, 0.7845]], "relaxed_in": "r²SCAN+rVV10", "starting_structure": "a calculated one from the Materials Project"}, "values": {"host_band_gap_eV": 3.1, "stable_charges": [1, 0], "transition_levels": [{"charges": "+1/0", "above_valence_band_eV": 2.15, "below_conduction_band_eV": 0.95}]}, "ground_state": {"method": "r²SCAN+rVV10", "program": "our DFT code", "energy_above_hull_meV_per_atom": 21, "magnetic_order": "none"}, "notes_on_the_results": {"notes": ["VASP then ran HSE06 on two of the defect's structures and on the perfect cell, with the atoms held. Those are the states that were stable in r²SCAN or might become so, and the hybrid hasn't tested any other charge. The valence-band top is the perfect cell's highest level, moved by r²SCAN's step from its k-point to the true top, and the gap of 3.1 eV is HSE06's by our DFT code.", "As the Fermi level rises through the gap, the defect's charge goes from +1 to 0. (+1/0) lies 2.15 eV above the valence-band top and 0.95 eV below the conduction-band bottom. No negative state was found to be stable in the gap.", "Counting from the valence-band top, the study from r²SCAN+rVV10's energies, in the same gap, has (+1/0) at 2.23 eV.", "At a charge of +1, it has 5 O at 1.91 to 2.19 Å. At a charge of 0, with one unpaired electron and 82% of the atoms' spin on one V, it has 5 O at 1.90 to 2.21 Å.", "At a charge of 0, HSE06 leaves a force of 2.4 eV/Å, net of any in the perfect cell, on an atom, so that state might gain up to some tenths of an eV by relaxing.", "The remaining notes are on the crystal's structure and ground state.", "The crystal lies 21 meV per atom above another structure of this formula, one from the Materials Project in space group P4/n too but with its atoms arranged differently."]}, "run_times": {"this_property": ["Our DFT code, r²SCAN single point, 2 runs (14 atoms): 7 s (54 k-points) and 11 s (216 k-points) on 4 vCPUs (AMD EPYC).", "Our DFT code, r²SCAN single point with band energies, 3 runs (14 atoms): from 6 s (54 k-points, bands at 6 k-points) to 12 s (54 k-points, bands at 67 k-points) on 4 vCPUs (AMD EPYC), summing to 28 s.", "Our DFT code, HSE06 single point with band energies (14 atoms, 54 k-points, bands at 1 k-point): 34 s on 16 vCPUs (AMD EPYC).", "Our DFT code, r²SCAN DFPT Γ-point phonons, permittivity and Born charges with their ground state (14 atoms, 90 k-points, further k-points of its own for the field's response): 34 s on 16 vCPUs (AMD EPYC).", "pydefect, finite-size charge corrections, 7 runs: 2 to 4 s each on 4 vCPUs, summing to 18 s.", "Its runs, timed or not, include those on the perfect crystal, and the semilocal search for the defect's structures."]}}